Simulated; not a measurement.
{"formula": "Ba3Sc2WO9", "space_group": "P-3m1", "property": "refractive index and optical absorption", "method": {"name": "r²SCAN by independent particles, moved to HSE06's gap, without excitons, local fields, phonons or spin–orbit coupling", "program": "dft", "known_error": "In our tests on 54 crystals with direct gaps over 1.2 eV, it missed the refractive index measured below the gap by 3% on average, while Abbe numbers were about a quarter too high, and absorption near the edge was often only half the measured."}, "notes": ["If p, d or f levels of W form a band edge, spin–orbit coupling mixes them, which can brighten a weak or forbidden transition, though not one that parity forbids, and can shrink the spread between polarisations.", "The onsets share the error of HSE06's gap. In our tests on 25 oxides of early transition metals to which it gave 2 to 4 eV, HSE06 missed the measured gap, mostly an edge of absorption, by 0.4 eV on average, and was usually too wide.", "The remaining notes are on the crystal's structure and ground state.", "The gap in r²SCAN is typically 20 to 30% too narrow, by our tests."], "caution": "Some of these results are doubtful; see the notes after them.", "structure": {"cell": {"a": 5.823, "c": 7.149}, "sites": [["Ba", "1a", 0, 0, 0], ["Ba", "2d", "1/3", "2/3", 0.3243], ["Sc", "2d", "1/3", "2/3", 0.8431], ["W", "1b", 0, 0, 0.5], ["O", "3e", 0.5, 0, 0], ["O", "6i", 0.157, 0.843, 0.6546]], "relaxed_in": "r²SCAN", "starting_structure": "a calculated one, made by putting other elements into a structure from the Materials Project or the Crystallography Open Database and relaxing it with the learned potential PET-OMat"}, "values": {"refractive_index_at_long_wavelengths": 2.1, "electronic_permittivity": 4.42, "refractive_index_at_589_nm": 2.16, "refractive_index_at_589_nm_by_polarisation": {"across c": 2.16, "along c": 2.15}, "birefringence_at_long_wavelengths": 0.007, "birefringence_at_589_nm": 0.007, "abbe_number": 27, "onset_of_direct_absorption_at_1_per_μm_eV": 4.12, "onset_above_band_gap_eV": 0.25, "onset_of_direct_absorption_at_10_per_μm_eV": 4.71, "direct_absorption_at_589_nm_per_μm": 0, "efficiency_of_an_ideal_solar_cell_0.5_μm_thick_by_direct_absorption_percent": 0.0}, "ground_state": {"method": "r²SCAN", "program": "dft", "energy_above_hull_meV_per_atom": 0, "magnetic_order": "none"}, "notes_on_the_results": {"notes": ["Every transition is moved up by 0.96 eV, which makes the least direct gap 3.96 eV, as in HSE06. The band gap in HSE06 is 3.87 eV, and without phonons nothing is absorbed between the two.", "The transition across r²SCAN's least direct gap, at Γ, is weak: its Kane energy 2|p|²/m is 0.08 eV, as a mean over polarisations (0.11 across c and 0.00 along c). That is summed over the 3 transitions within about 0.03 eV of the lowest. The first transition at that point whose mean Kane energy is 1 eV or more lies 0.90 eV higher.", "Some polarisation reaches 1 per μm at 4.09 eV, and at 4.29 eV all of them do, a spread of 0.19 eV. By axis, it is first reached at 4.09 eV across c and 4.29 eV along c. In between, the strongest absorption falls back to 1.4 per μm, at 4.24 eV.", "Up to 11 eV, the mean ε₂, smoothed, has peaks of 5.0 at 5.6 eV, 4.0 at 7.7 eV, 5.9 at 9.4 eV and 5.5 at 10.7 eV.", "Spin–orbit coupling, which is left out, narrows the least direct gap by 0.10 eV, and may move the onsets by as much."]}, "run_times": {"this_property": ["HSE06 single point with band energies (15 atoms, 4×4×4 k-mesh, bands at 1 k-point): 25 s on 16 vCPUs (AMD EPYC).", "r²SCAN single point with independent-particle optics, 2 runs (15 atoms, 100 k-points): 14 s (1 k-point for the optics, 54 empty bands) and 10 min (76 empty bands) on 4 vCPUs (AMD EPYC).", "Together these used 48 vCPU-minutes."]}}